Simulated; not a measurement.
{"formula": "Ba2LuBiO6", "space_group": "R-3", "property": "Seebeck coefficient against doping and temperature", "of": {"carriers": "electrons"}, "method": {"name": "Boltzmann equation at a constant relaxation time, on r²SCAN's bands with spin–orbit coupling", "program": "The DFT code and BoltzTraP2 26.3.1", "known_error": "In our only tests with gaps over 1 eV in r²SCAN, on three oxides and TiCoSb, whose gaps reach 2.2 eV, it fell short of all 14 measured coefficients, typically by a third."}, "notes": ["BoltzTraP2 interpolated the bands from 210 k-points that symmetry leaves distinct, and misses further points near the edges by about 1 meV.", "Each mass is that of one parabolic band with as many electrons and the same conductivity or Seebeck coefficient.", "The values without an axis are for grains of all orientations side by side.", "While one sign of carrier conducts, the coefficient depends on how the relaxation time changes with energy, and not on its length. The second set of values has scattering in proportion to the density of states, which in doped crystals missed measurements by more, nearly always falling short, and sometimes had the wrong sign.", "Doping only moves the Fermi level in the static crystal's bands, which is crude at 10²¹ per cm³. Phonon drag and polarons are left out, and whether the crystal can be so doped or so heated isn't calculated.", "The remaining notes are on the crystal's structure and ground state.", "The gap in r²SCAN is typically 20 to 30% too narrow, by our tests."], "structure": {"cell": {"a": 6.038, "c": 14.723}, "sites": [["Ba", "6c", 0, 0, 0.2502], ["Lu", "3a", 0, 0, 0], ["Bi", "3b", 0, 0, 0.5], ["O", "18f", 0.007, 0.4683, 0.2486]], "relaxed_in": "r²SCAN", "starting_structure": "a calculated one from the Materials Project"}, "values": {"net_doping_per_cm3": [1e+18, 1e+19, 1e+20, 1e+21], "seebeck_coefficient_microvolt_per_K": {"300 K": [-366, -180, -63, -37], "600 K": [-473, -281, -140, -70], "900 K": [-563, -369, -206, -98]}, "seebeck_coefficient_with_scattering_by_density_of_states_microvolt_per_K": {"300 K": [-314, -135, -13, -9], "600 K": [-401, -209, -44, -10], "900 K": [-459, -263, -86, -11]}, "seebeck_coefficient_by_axis_microvolt_per_K": {"a": {"300 K": [-366, -180, -63, -37], "600 K": [-473, -282, -140, -71], "900 K": [-564, -370, -207, -98]}, "c": {"300 K": [-366, -180, -62, -36], "600 K": [-472, -280, -138, -69], "900 K": [-561, -367, -204, -97]}}, "conductivity_over_relaxation_time_1e18_per_ohm_m_s": {"300 K": [0.073, 0.72, 6.3, 45], "600 K": [0.067, 0.66, 5.9, 43], "900 K": [0.06, 0.59, 5.4, 40]}, "conductivity_over_relaxation_time_by_axis_1e18_per_ohm_m_s": {"a": {"300 K": [0.071, 0.7, 6.2, 44], "600 K": [0.066, 0.65, 5.8, 42], "900 K": [0.059, 0.58, 5.3, 40]}, "c": {"300 K": [0.076, 0.75, 6.5, 45], "600 K": [0.07, 0.69, 6.1, 43], "900 K": [0.062, 0.61, 5.6, 40]}}, "fermi_level_above_the_conduction_band_bottom_eV": {"300 K": [-0.04, 0.03, 0.19, 0.45], "600 K": [-0.15, -0.02, 0.16, 0.44], "900 K": [-0.29, -0.1, 0.11, 0.41]}, "conductivity_mass_in_electron_masses": {"300 K": [0.39, 0.39, 0.45, 0.63], "600 K": [0.42, 0.42, 0.47, 0.66], "900 K": [0.47, 0.48, 0.52, 0.71]}, "seebeck_mass_in_electron_masses": {"300 K": [0.37, 0.37, 0.46, 1.2], "600 K": [0.43, 0.44, 0.59, 1.2], "900 K": [0.57, 0.59, 0.73, 1.2]}, "highest_power_factor_over_relaxation_time_1e10_W_per_m_K2_s": {"300 K": 7.0, "600 K": 22, "900 K": 39}, "doping_at_that_power_factor_per_cm3": {"300 K": 5e+20, "600 K": 6e+20, "900 K": 7e+20}, "seebeck_coefficient_at_that_power_factor_microvolt_per_K": {"300 K": -54, "600 K": -89, "900 K": -116}, "with_a_coefficient_of_at_least_100_microvolt_per_K": {"highest_power_factor_over_relaxation_time_1e10_W_per_m_K2_s": {"300 K": 2.5, "600 K": 22}, "doping_at_that_power_factor_per_cm3": {"300 K": 2e+19, "600 K": 4e+20}, "seebeck_coefficient_at_that_power_factor_microvolt_per_K": {"300 K": -132, "600 K": -101}}, "gap_of_these_bands_eV": 2.19}, "ground_state": {"method": "r²SCAN", "program": "dft", "energy_above_hull_meV_per_atom": 0, "magnetic_order": "none"}, "notes_on_the_results": {"notes": ["The bands have a gap of 2.19 eV, against a gap of 2.28 eV without spin–orbit coupling.", "Within 0.3 eV of their bottom, the conduction bands have minima at Γ (one valley) and at the zone-boundary point k = (0, 0.5, 1) (3 valleys, 0.25 eV higher). Here k is in the reciprocal axes of the conventional cell. Valleys with a barrier of under 15 meV between them count as one.", "The highest power factor is sought among the dopings of 10¹⁷ to 10²¹ per cm³ that give the coefficient the carriers' own sign, and leave the Fermi level within 0.5 eV of the gap. At 300 and 600 K its coefficient is under 100 μV/K in size, so the carriers' own conduction of heat would leave a poor thermoelectric."]}, "run_times": {"this_property": ["r²SCAN+SOC single point with band energies, 3 runs (10 atoms, 4×4×4 k-mesh): from 11 s (bands at 35 k-points) to 35 s (bands at 175 k-points) on 16 vCPUs (AMD EPYC), summing to 59 s.", "BoltzTraP2, band interpolation and Boltzmann transport (10 atoms, 12 bands, 210 irreducible k-points): 10 s on 4 vCPUs (AMD EPYC).", "BoltzTraP2, band interpolation and search for valleys (10 atoms, 12 bands, 210 irreducible k-points): 4 s on 4 vCPUs (AMD EPYC).", "Together these used 17 vCPU-minutes."]}}